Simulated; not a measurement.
{"formula": "MoSAt", "space_group": "F-43m", "property": "electric field gradients and quadrupole couplings", "method": {"name": "r²SCAN+rVV10", "program": "dft", "known_error": "In our tests on 74 crystals, 83 quadrupole couplings of various elements lay typically 10% from the measured ones, and within 25% four times in five, though small ones can be far off."}, "notes": ["The gradients are for atoms at rest. Vzz is the tensor's principal value of largest size. A coupling is the size of eQVzz/h, for the isotope's tabulated quadrupole moment Q (Stone, IAEA, INDC(NDS)-0833, 2021).", "Spin–orbit coupling is left out, which can move the gradients at and beside At. In our tests it moved some heavy elements' by next to nothing, and Bi's in Bi₂Se₃ by over half.", "We haven't compared a gradient at At with measurement, so the known error doesn't cover it.", "The remaining notes are on the crystal's structure and ground state.", "Nearly all the compounds of At from which the hull is built are copies of like elements' compounds, so a missing competing phase is likelier than usual.", "Spin–orbit coupling, left out unless a result names it, is strong in At. In our r²SCAN tests it raised four astatides' formation energies by 0.2 eV per At atom, lowered KAtF₄'s by as much, and narrowed the astatides' gaps by up to 0.9 eV.", "The ground state's two gaps alone don't show whether spin–orbit coupling has inverted the bands.", "With spin–orbit coupling a gap in r²SCAN+rVV10 is usually too narrow, unless the bands are inverted, so it needn't be nearer the real one than the gap without."], "caution": "The crystal's structure or ground state is in some doubt; see the notes after the results.", "values": {"sites": {"Mo": {"Vzz_1e21_V_per_m2": 1.39, "asymmetry": 0.0, "isotope": "95Mo", "quadrupole_coupling_size_MHz": 0.74, "highest_NQR_line_MHz": 0.222}, "S": {"Vzz_1e21_V_per_m2": -4.44, "asymmetry": 0.0, "Vzz_axis": "along ⟨111⟩", "isotope": "33S", "quadrupole_coupling_size_MHz": 7.44, "highest_NQR_line_MHz": 3.72}, "At": {"Vzz_1e21_V_per_m2": -47.8, "asymmetry": 0.0}}}, "structure": {"cell": {"a": 10.597}, "sites": [["Mo", "16e", 0.0923, 0.0923, 0.0923], ["S", "16e", 0.8747, 0.8747, 0.8747], ["At", "16e", 0.3753, 0.3753, 0.3753]], "relaxed_in": "r²SCAN+rVV10", "starting_structure": "a guess, made by putting other elements into another crystal's structure, with its cell estimated from like compounds, by learned potentials and a fit to DFT's volumes"}, "ground_state": {"method": "r²SCAN+rVV10", "program": "dft", "energy_above_hull_meV_per_atom": 0, "magnetic_order": "none"}, "notes_on_the_results": {"notes": ["Among the atoms of S, Vzz lies along 4 different directions.", "By Löwdin's projections, S's p orbital along the axis of Vzz holds 1.51 electrons, and the two across it 1.42 each on average. These counts move charge from anions to cations, so they compare only between sites with like neighbours, and to about 0.03 electron. In our tests an imbalance of under 0.2 electron followed the gradient poorly.", "The remaining notes are on the crystal's structure and ground state.", "At its size, the gap in r²SCAN+rVV10 is typically 20 to 40% too narrow, by our tests, and can be under half the real one."]}, "run_times": {"this_property": ["r²SCAN+rVV10 single point with electric field gradients (12 atoms, 5×5×5 k-mesh): 38 s on 4 vCPUs (Intel Xeon).", "r²SCAN+rVV10 single point (12 atoms, 5×5×5 k-mesh): 61 s on 4 vCPUs (Intel Xeon).", "Together these used 6.6 vCPU-minutes."]}}